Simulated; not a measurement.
{"formula": "Sr3Al3Ge2SbO14", "space_group": "P321", "property": "Seebeck coefficient against doping and temperature", "of": {"carriers": "electrons"}, "method": {"name": "Boltzmann equation at a constant relaxation time, on HSE06's bands with spin–orbit coupling, as our own script fitted them to its levels and r²SCAN's", "program": "The DFT code and BoltzTraP2 26.3.1"}, "notes": ["BoltzTraP2 interpolated the bands from 51 k-points that symmetry leaves distinct, and misses further points near the edges by about 5 meV.", "Each mass is that of one parabolic band with as many electrons and the same conductivity or Seebeck coefficient.", "The values without an axis are for grains of all orientations side by side.", "While one sign of carrier conducts, the coefficient depends on how the relaxation time changes with energy, and not on its length. The second set of values has scattering in proportion to the density of states, which in doped crystals missed measurements by more, nearly always falling short, and sometimes had the wrong sign.", "The highest power factor is sought among the dopings of 10¹⁷ to 10²¹ per cm³ that give the coefficient the carriers' own sign, and leave the Fermi level within 0.5 eV of the gap.", "Doping only moves the Fermi level in the static crystal's bands, which is crude at 10²¹ per cm³. Phonon drag and polarons are left out, and whether the crystal can be so doped or so heated isn't calculated.", "The remaining notes are on the crystal's structure and ground state.", "The gap in r²SCAN is typically 20 to 30% too narrow, by our tests."], "caution": "Some of these results are doubtful; see the notes after them.", "structure": {"cell": {"a": 8.311, "c": 5.051}, "sites": [["Sr", "3e", 0.4259, 0, 0], ["Al", "3f", 0.7512, 0, 0.5], ["Ge", "2d", "1/3", "2/3", 0.4771], ["Sb", "1a", 0, 0, 0], ["O", "2d", "1/3", "2/3", 0.8167], ["O", "6g", 0.0968, 0.2195, 0.7633], ["O", "6g", 0.1586, 0.6998, 0.334]], "relaxed_in": "r²SCAN", "starting_structure": "a calculated one from the Materials Cloud three-dimensional crystals database, as copied in the data set Massive Atomic Diversity"}, "values": {"net_doping_per_cm3": [1e+18, 1e+19, 1e+20, 1e+21], "seebeck_coefficient_microvolt_per_K": {"300 K": [-385, -196, -60, null], "600 K": [-475, -280, -112, null], "900 K": [-529, -333, -152, null]}, "seebeck_coefficient_with_scattering_by_density_of_states_microvolt_per_K": {"300 K": [-335, -154, -36, null], "600 K": [-425, -232, -75, null], "900 K": [-477, -282, -108, null]}, "seebeck_coefficient_by_axis_microvolt_per_K": {"a": {"300 K": [-384, -196, -59, null], "600 K": [-475, -280, -112, null], "900 K": [-529, -332, -152, null]}, "c": {"300 K": [-385, -196, -60, null], "600 K": [-475, -281, -112, null], "900 K": [-529, -333, -152, null]}}, "conductivity_over_relaxation_time_1e18_per_ohm_m_s": {"300 K": [0.064, 0.64, 6.0, null], "600 K": [0.062, 0.62, 5.9, null], "900 K": [0.06, 0.6, 5.7, null]}, "conductivity_over_relaxation_time_by_axis_1e18_per_ohm_m_s": {"a": {"300 K": [0.064, 0.63, 5.9, null], "600 K": [0.061, 0.61, 5.8, null], "900 K": [0.059, 0.59, 5.7, null]}, "c": {"300 K": [0.066, 0.65, 6.2, null], "600 K": [0.064, 0.63, 6.1, null], "900 K": [0.062, 0.61, 5.9, null]}}, "fermi_level_above_the_conduction_band_bottom_eV": {"300 K": [-0.05, 0.02, 0.17, null], "600 K": [-0.16, -0.03, 0.16, null], "900 K": [-0.28, -0.1, 0.14, null]}, "conductivity_mass_in_electron_masses": {"300 K": [0.44, 0.44, 0.47, null], "600 K": [0.45, 0.46, 0.48, null], "900 K": [0.47, 0.47, 0.49, null]}, "seebeck_mass_in_electron_masses": {"300 K": [0.43, 0.43, 0.44, null], "600 K": [0.43, 0.43, 0.44, null], "900 K": [0.44, 0.44, 0.45, null]}, "highest_power_factor_over_relaxation_time_1e10_W_per_m_K2_s": {"300 K": 2.7, "600 K": 7.4, "900 K": 13}, "doping_at_that_power_factor_per_cm3": {"300 K": 3e+19, "600 K": 7e+19, "900 K": 1e+20}, "seebeck_coefficient_at_that_power_factor_microvolt_per_K": {"300 K": -130, "600 K": -133, "900 K": -134}, "gap_of_these_bands_eV": 5.46}, "ground_state": {"method": "r²SCAN", "program": "dft", "energy_above_hull_meV_per_atom": 0, "magnetic_order": "none"}, "notes_on_the_results": {"notes": ["The bands are r²SCAN's, corrected by a fit to HSE06's own levels at 36 k-points. Near the edges the fit misses a point that is left out of it by about 2 meV, on average.", "The bands have a gap of 5.46 eV, against a gap of 4.36 eV in r²SCAN with spin–orbit coupling.", "Within 0.3 eV of their bottom, the conduction bands have minima at Γ (one valley).", "A null Seebeck coefficient at one doping is where the Fermi level would lie over 0.5 eV beyond the gap, which wasn't calculated."], "on_the_method": {"known_error": "In our only tests with gaps over 1 eV in r²SCAN, on three oxides and TiCoSb, whose gaps reach 2.2 eV, it fell short of all 14 measured coefficients, typically by a third."}}, "run_times": {"this_property": ["r²SCAN+SOC single point with band energies, 5 runs (23 atoms, 36 k-points): from 21 s (bands at 3 k-points) to 72 s (bands at 52 k-points) on 16 vCPUs (AMD EPYC), summing to 3.4 min.", "Gaussian-process model of a hybrid's correction to the bands, 3 runs: 1 s each on 4 vCPUs (AMD EPYC), summing to 3 s.", "HSE06+SOC single point with band energies, 3 runs (23 atoms, 16 k-points, light settings): from 2.5 min (bands at 9 k-points) to 4.0 min (bands at 12 k-points) on 32 vCPUs (AMD EPYC), summing to 9.3 min.", "BoltzTraP2, band interpolation and Boltzmann transport (23 atoms, 32 bands, 51 irreducible k-points): 9 s on 4 vCPUs (AMD EPYC).", "BoltzTraP2, band interpolation and search for valleys (23 atoms, 32 bands, 51 irreducible k-points): 4 s on 4 vCPUs (AMD EPYC).", "Together these used 5.9 vCPU-hours."]}}